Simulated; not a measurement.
{"formula": "C14H18BrNO3", "space_group": "P-1", "property": "effective masses", "method": {"name": "r²SCAN+rVV10 without spin–orbit coupling or phonons, as the bare bands' conductivity masses, averaged over each edge's carriers at 300 K", "program": "The DFT code and BoltzTraP2 26.3.1"}, "notes": ["A carrier's mass is the harmonic mean over directions.", "The distance to the next band is the least at one k-point, among the states within 0.1 eV of the edge.", "A density-of-states mass gives the effective density of states at 300 K, and can lie under the conductivity mass where a band isn't parabolic.", "Values are capped at 50 mₑ. A heavier mass is only rough, and the interpolation's noise can make it far too light.", "Coordinates of k are in the reciprocal axes of the conventional cell.", "The remaining notes are on the crystal's structure and ground state.", "In a crystal of molecules, the gap in r²SCAN+rVV10 was typically 35 to 45% narrower than by G₀W₀ in our tests."], "values": {"electron_mass_mₑ": 13, "electron_masses_by_direction_mₑ": {"at 2° from b": 6.0, "at 5° from c": 16, "at 2° from the normal to the bc plane": "over 50"}, "electron_density_of_states_mass_mₑ": 9.4, "effective_density_of_conduction_states_at_300_K_per_cm3": 7.3e+20, "conduction_bottom_at": "zone-boundary point k = (0, 0.5, 0)", "distance_to_the_next_conduction_band_eV": 0.0, "hole_mass_mₑ": 19, "hole_masses_by_direction_mₑ": {"at 6° from a": 8.1, "at 6° from the normal to the ab plane": 26, "normal to the ac plane": "over 50"}, "hole_density_of_states_mass_mₑ": 9.2, "effective_density_of_valence_states_at_300_K_per_cm3": 7e+20, "valence_top_at": "zone-boundary point k = (0.5, 0.5, 0.5)", "distance_to_the_next_valence_band_eV": 0.06}, "structure": {"cell": {"a": 6.687, "b": 9.94, "c": 11.245, "alpha": 87.18, "beta": 79.14, "gamma": 72.99}, "sites": [["C", "2i", 0.0275, 0.3801, 0.3891], ["C", "2i", 0.0462, 0.2664, 0.301], ["C", "2i", 0.0783, 0.3079, 0.8538], ["C", "2i", 0.0695, 0.7572, 0.88], ["C", "2i", 0.125, 0.7326, 0.0974], ["C", "2i", 0.2085, 0.8587, 0.3116], ["C", "2i", 0.2182, 0.6857, 0.9653], ["C", "2i", 0.2405, 0.9064, 0.4185], ["C", "2i", 0.3118, 0.7195, 0.2723], ["C", "2i", 0.3717, 0.8162, 0.4881], ["C", "2i", 0.4289, 0.7222, 0.9276], ["C", "2i", 0.427, 0.8694, 0.9503], ["C", "2i", 0.4466, 0.6306, 0.3441], ["C", "2i", 0.4759, 0.6782, 0.4514], ["H", "2i", -0.0163, 0.1827, 0.3442], ["H", "2i", 0.0477, 0.422, 0.8567], ["H", "2i", 0.0984, 0.4602, 0.3457], ["H", "2i", 0.0906, 0.8468, 0.1005], ["H", "2i", 0.1103, 0.3332, 0.4627], ["H", "2i", 0.1382, 0.2733, 0.7597], ["H", "2i", 0.1054, 0.9317, 0.2588], ["H", "2i", 0.1385, 0.5701, 0.5713], ["H", "2i", 0.2028, 0.2588, 0.906], ["H", "2i", 0.1636, 1.0143, 0.4474], ["H", "2i", 0.2095, 0.2212, 0.2555], ["H", "2i", 0.2541, 0.5717, 0.9565], ["H", "2i", 0.2843, 0.9464, 0.9294], ["H", "2i", 0.3514, 0.562, 0.1543], ["H", "2i", 0.4218, 0.8812, 0.0472], ["H", "2i", 0.4215, 0.3919, 0.4938], ["H", "2i", 0.4283, 0.1106, 0.0991], ["H", "2i", 0.4692, 0.4766, 0.6864], ["O", "2i", 0.0415, 0.1218, 0.109], ["O", "2i", 0.0809, 0.6714, 0.7902], ["O", "2i", 0.4097, 0.3666, 0.1176], ["N", "2i", 0.2953, 0.6684, 0.1642], ["Br", "2i", 0.4079, 0.8844, 0.6357]], "relaxed_in": "r²SCAN+rVV10", "starting_structure": "a measured one from the Crystallography Open Database"}, "ground_state": {"method": "r²SCAN+rVV10", "program": "dft", "energy_above_hull_meV_per_atom": 197, "magnetic_order": "none"}, "notes_on_the_results": {"notes": ["Electrons, whose edge lies at the zone-boundary point k = (0, 0.5, 0): 6.02 mₑ at 2° from b, 16.2 at 5° from c and 96 at 2° from the normal to the bc plane, with a harmonic mean of 12.6. Their density-of-states mass, with all bands and valleys, is 9.44 mₑ. At the edge's own wavevector, the next band lies 0.18 eV higher. Among the states within 0.1 eV of the edge, that vertical distance falls to zero.", "Holes, whose edge lies at the zone-boundary point k = (0.5, 0.5, 0.5): 8.14 mₑ at 6° from a, 26.5 at 6° from the normal to the ab plane and 1300 normal to the ac plane, with a harmonic mean of 18.6. Their density-of-states mass, with all bands and valleys, is 9.23 mₑ. At the edge's own wavevector, the next band lies 0.14 eV lower. Among the states within 0.1 eV of the edge, that vertical distance falls to about 0.06 eV.", "The remaining notes are on the crystal's structure and ground state.", "Its volume ends 9% smaller than in the measured structure from which it began. The calculation leaves out thermal and zero-point expansion."], "on_the_method": {"known_error": "We have no test on crystals of molecules or on bands as narrow as its electrons' and holes', whose masses depend strongly on the functional, and whose real carriers often hop as small polarons."}}, "run_times": {"this_property": ["r²SCAN+rVV10 single point with band energies, 5 runs (74 atoms, 16 k-points): from 8 s (bands at 7 k-points) to 1.9 min (bands at 320 k-points) on 16 vCPUs, summing to 5.1 min.", "BoltzTraP2, band interpolation and Boltzmann transport (74 atoms, 4 bands, 249 irreducible k-points): 3 s on 4 vCPUs (AMD EPYC).", "Together these used 82 vCPU-minutes."]}}